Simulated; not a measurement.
{"formula": "Rh2PtGe4", "space_group": "C2/m", "property": "plasma frequency and Fermi velocity", "method": {"name": "r²SCAN", "program": "The DFT code and BoltzTraP2 26.3.1", "known_error": "In our tests on 28 metals, its plasma frequencies missed the measured ones by 13% in the median and were mostly too high, most of all in the magnets Fe and FeSn, at 1.7 and 2.6 times the measured."}, "notes": ["BoltzTraP2 interpolated the bands from 516 irreducible k-points. The sums over the Fermi surface are at 300 K, without spin–orbit coupling. The plasma frequency is Drude's, unscreened. All electrons are taken to have one mean free path λ, which isn't calculated. Correlations that make electrons heavier are left out."], "structure": {"cell": {"a": 12.332, "b": 3.31, "c": 6.229, "beta": 115.29}, "sites": [["Rh", "4i", 0.2547, 0, 0.3072], ["Pt", "2a", 0, 0, 0], ["Ge", "4i", 0.0927, 0, 0.4614], ["Ge", "4i", 0.35, 0, 0.0285]], "relaxed_in": "r²SCAN", "starting_structure": "a calculated one from the Alexandria database"}, "values": {"plasma_frequency_eV": 4.24, "rms_fermi_velocity_1e5_m_per_s": 5.82, "resistivity_times_mean_free_path_1e-16_ohm_m2": 16.9, "lowest_plasma_frequency_eV": 3.04, "highest_plasma_frequency_eV": 5.14, "resistivity_times_mean_free_path_along_best_axis_1e-16_ohm_m2": 12.1, "resistivity_times_mean_free_path_along_worst_axis_1e-16_ohm_m2": 29.2}, "ground_state": {"method": "r²SCAN", "program": "dft", "energy_above_hull_meV_per_atom": 65, "magnetic_order": "none"}, "notes_on_the_results": {"notes": ["The plasma frequency is 5.14 eV along b, 4.27 at 12° from c and 3.04 at 12° from the normal to the bc plane, with a root mean square of 4.24. On their own k-mesh, these sums have 0.33 states per eV and atom at the Fermi level.", "The resistivity times λ is 12.1 × 10⁻¹⁶ Ω m² along b, 16.6 at 14° from c and 29.2 at 14° from the normal to the bc plane, with a harmonic mean of 16.9."]}, "run_times": {"this_property": ["r²SCAN single point with band energies, 3 runs (7 atoms, 432 k-points): from 11 s (bands at 320 k-points) to 14 s (bands at 516 k-points) on 16 vCPUs (AMD EPYC), summing to 37 s.", "BoltzTraP2, band interpolation and Boltzmann transport, 2 runs (7 atoms, 4 bands): 4 s (214 irreducible k-points) and 5 s (516 irreducible k-points) on 4 vCPUs (AMD EPYC).", "Together these used 10 vCPU-minutes."]}}